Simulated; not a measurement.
{"formula": "LaY3Mg", "space_group": "C2/m", "property": "electric field gradients and quadrupole couplings", "method": {"name": "r²SCAN", "program": "dft", "known_error": "In our tests on 74 crystals, none a known magnet or with a U, 83 quadrupole couplings lay typically 10% from the measured ones, but small ones can be far off, and in four salts with nearly degenerate d orbitals Fe's Mössbauer splittings were mostly 1.6 to 3 times too large."}, "notes": ["The gradients are for atoms at rest. Vzz is the tensor's principal value of largest size. A coupling is the size of eQVzz/h, for the isotope's tabulated quadrupole moment Q (Stone, IAEA, INDC(NDS)-0833, 2021). A site's number counts its element's sites in the structure's order.", "The gradients are those of the magnetic state, whose order, uneven filling of the orbitals or slight distortion can give a site a gradient or an asymmetry that the structure's symmetry forbids. Where it makes a site's atoms differ, the largest is given. An NQR line leaves out the hyperfine field of that order, which would split it.", "The remaining notes are on the crystal's structure and ground state.", "r²SCAN can give a metal moments that are too large, or that the real one lacks, and can choose the wrong order."], "caution": "Some of these results are doubtful; see the notes after them.", "values": {"sites": {"La": {"Vzz_1e21_V_per_m2": -2.82, "asymmetry": 0.69, "Vzz_axis": "towards a neighbouring Y", "isotope": "139La", "quadrupole_coupling_size_MHz": 14.0, "highest_NQR_line_MHz": 2.85}, "Y1": {"Vzz_1e21_V_per_m2": 4.6, "asymmetry": 0.4}, "Y2": {"Vzz_1e21_V_per_m2": 1.98, "asymmetry": 0.65}, "Y3": {"Vzz_1e21_V_per_m2": 1.75, "asymmetry": 0.65}, "Mg": {"Vzz_1e21_V_per_m2": 0.17, "asymmetry": 0.7, "isotope": "25Mg", "quadrupole_coupling_size_MHz": 0.828, "highest_NQR_line_MHz": 0.23}}}, "structure": {"cell": {"a": 13.328, "b": 3.788, "c": 12.9, "beta": 93.27}, "sites": [["La", "4i", 0.2344, 0, 0.2523], ["Y", "4i", 0.0347, 0, 0.6871], ["Y", "4i", 0.1443, 0, 0.9514], ["Y", "4i", 0.3641, 0, 0.5208], ["Mg", "4i", 0.4512, 0, 0.873]], "relaxed_in": "r²SCAN", "starting_structure": "a calculated one from the Alexandria database"}, "ground_state": {"method": "r²SCAN", "program": "dft", "energy_above_hull_meV_per_atom": 31, "magnetic_order": "antiferromagnetic"}, "notes_on_the_results": {"notes": ["At Y1, Y2, Y3 and Mg, a coarser mesh of k-points may change the gradient by up to a quarter, or by 0.04 × 10²¹ V/m² where it is small."]}, "run_times": {"this_property": ["r²SCAN single point with electric field gradients, 2 runs (20 atoms, spin-polarised): 3.6 min (312 k-points) and 4.3 min (144 k-points) on 16 vCPUs."]}}